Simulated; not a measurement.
{"formula": "CaIn2Ge2", "space_group": "P-3m1", "property": "Bader charges", "method": {"name": "r²SCAN, with Bader's analysis of the density", "program": "our DFT code", "known_error": "In our tests on over 100 crystals, our DFT code's and VASP's mean charges of an element differed by 0.01 e in the median, and by about 0.3 e at most, in perchlorates, where our DFT code's match a calculation with all the electrons."}, "notes": ["A Bader charge is not an oxidation state: in a salt it's usually smaller, and in an alloy it also counts how the atoms share the space.", "Our own script averages the atoms' charges, and gives any maximum of the density on a bond between two like atoms of a non-metal or metalloid to those atoms.", "Electrons between the atoms, as in an electride, count as an atom's unless the density has a maximum there."], "values": {"mean_charges_e": {"Ca": 1.42, "In": 0.38, "Ge": -1.09}, "mean_basin_volumes_Å3": {"Ca": 15.0, "In": 24.4, "Ge": 30.7}}, "structure": {"cell": {"a": 4.441, "c": 7.338}, "sites": [["Ca", "1a", 0, 0, 0], ["In", "2d", "1/3", "2/3", 0.3598], ["Ge", "2d", "1/3", "2/3", 0.7607]], "relaxed_in": "r²SCAN", "starting_structure": "a calculated one from the Alexandria database"}, "ground_state": {"method": "r²SCAN", "program": "our DFT code", "energy_above_hull_meV_per_atom": 0, "magnetic_order": "none"}, "run_times": {"this_property": ["Our DFT code, r²SCAN single point with Bader charges (5 atoms, 847 k-points): 14 s on 4 vCPUs (AMD EPYC)."]}}